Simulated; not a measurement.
{"defect": "a dangling bond on Si, backed by two Si and one Ge (a model of the Pb1 centre)", "passivant": "B in place of the Si", "place": "1.0 Å into the Si₀.₇₅Ge₀.₂₅ from interface 1, strained Si₀.₇₅Ge₀.₂₅(001) under SiO₂", "stack": "SiO₂ on strained Si₀.₇₅Ge₀.₂₅(001)", "series": ["one dangling bond's passivants (at H109, a dangling bond on Si, backed by two Si and one Ge (a model of the Pb1 centre)) in a stack of SiO₂ on strained Si₀.₇₅Ge₀.₂₅(001), by the passivant", "B in place of the Si on the dangling bonds in a stack of SiO₂ on strained Si₀.₇₅Ge₀.₂₅(001)"], "model": "The clean cell has 208 atoms and is 10.9 × 10.9 Å in the plane. It repeats 18 Å of Si₀.₇₅Ge₀.₂₅ and 12 Å of amorphous SiO₂, with no vacuum. In the plane the Si₀.₇₅Ge₀.₂₅ has r²SCAN's lattice constant of Si (a = 5.444 Å). The alloy is ordered, but its atoms that bond to the film's anions are all Si, and so are those that bear H. Its band edges are those of a 16-atom cell of another order, which in r²SCAN lay within 0.06 eV (about 10% of the gap) of the mean of six random 64-atom ones. The film is one small, fully bonded network of about 2.2 g/cm³, which stands in for the glass. The channel's atoms with one, two and three bonds to O number 2, 5 and 2 at interface 1, and 2, 5 and 0 at interface 2. The cell has the bonds of a model of SiO₂ on Si(001). That is one of 48 networks that were annealed by switching bonds under a model of springs, with six H atoms on chosen sorts of site. The learned potential PET-MAD relaxed the lowest, and r²SCAN chose among eight for a low energy, a clean gap, a small field in the channel and a usual density. The cell was aged until 47 anneals and pushes with PET-MAD proposed nothing that r²SCAN put 0.01 eV lower. r²SCAN then relaxed its atoms and its period. A real interface has many local structures, and this is only one. The disorder of so small a cell leaves a built-in field of about 0.5 V/nm in the film, in HSE06, which shifts its levels with depth. The alloy's order has two planes of pure Si and two of half Ge in turn, which a trend with depth will follow. The three planes beside interface 2 have no Ge.", "method": "Plane-wave PAW DFT in our DFT code, with waves that fade out about a cutoff of 510 eV and end at 561, the one k-point (¼, ¼, ¼) and 0.01 eV of Gaussian smearing. The meta-GGA r²SCAN and the screened hybrid HSE06 each relaxed all the atoms, at a fixed lattice. The learned potential PET-MAD, which knows no charge, relaxed 12 starts of the bare defect and 17 with the passivant, and proposed their forms. Rough neutral single points, and then the relaxed states' orbitals, suggested which charges could be stable with the Fermi level between about -1.6 and 2.5 eV on HSE06's scale below. No charge past ±4 was tried, nor past ±2 in a cell that differs from the clean one only by an O atom or an added H. r²SCAN relaxed the likeliest forms, and any that were built by rule, with the charge +1, 0 or −1 when bare and +2, +1, 0, −1 or −2 with the passivant. HSE06 relaxed the lowest of them, and further starts. Each charge's lowest state was then solved again with a free spin and a search for lower electronic states. A charge counts only if it stays at the defect, and its periodic images are removed by this study's own solution of Komsa and Pasquarello's model for layered dielectrics. The single points are only of the charges that HSE06 holds. So small a cell can't show a shallow level. A layer's band edges are calculated apart, in the same functional on a k-mesh, and lined up by the potential at its inner atoms. They are the bulk material's, and lack a thin layer's confinement, though a monolayer's are those of the lone sheet. A crystal's have r²SCAN's shift from spin–orbit coupling, which nothing else has, and a glass's lie in the tails of its bands. No energy has vibrations or temperature.", "known_errors": "Against 10 measured activation energies of H₂'s reaction with dangling bonds and of the H's loss, with zero-point terms, HSE06 was 0.35 eV off on average (16% of their size). That missed our marks, but beat predicting no change between like cases. The others' mean misses were: HISS 0.36 eV (17%), r²SCAN 0.39 eV (18%). At the Si and Ge of a channel, its barriers counted from H₂ in the gas were on average 0.33 eV too low (21%), and its energies to free an H atom 0.48 eV too high (18%). Some of the measured barriers count from H₂ dissolved in the oxide, which could move that first error by 0.1 eV (6%) either way. Those are all in Si, SiGe, SiC or SiO₂, and no other material's, passivant's or step's energy was checked. r²SCAN's anharmonic X–H stretches were on average 2.6% from 12 measured ones, some of them on free surfaces. That failed our check, as it did no better between like cases than predicting no change. Against 10 measured levels of dangling bonds at Si and SiC under SiO₂, HSE06 was 0.58 eV off on average (28% of the gap). That failed our check, as it did no better between like cases than predicting no change. On Si its +1/0 levels were on average 0.31 eV too low (28%), and its 0/−1 levels 0.13 eV too high (12%). On SiC those of a C adatom over a second-layer C, which may not be the measured centre, were 2.01 eV too high (62%). Against 46 measured levels of main-group defects in bulk crystals, placed in the middle of such stacks' channels, HSE06 gave a value for 43, and was 0.13 eV off on average (7% of the gap). That missed our marks, but beat predicting no change between like cases. Against 24 measured levels of transition metals placed likewise, HSE06 was 0.18 eV off on average (13% of the gap). That passed our check. Against 9 measured levels in insulators, which are less surely assigned, HSE06 gave a value for 7, and was 0.54 eV off on average (8% of the insulator's calculated gap), mostly too low. That missed our marks, but beat predicting no change between like cases. Against 36 measured valence offsets at insulators, HSE06 was 0.73 eV off on average (36% of their size), mostly too low. That missed our marks, but beat predicting no change between like cases. HSE06's isotropic hyperfine couplings were a median of 22% from 9 measured ones. That missed our marks, but beat predicting no change between like cases. A 4×4 k-mesh moved r²SCAN's formation energies of seven defects by up to 0.03 eV (about 1%) in a stack on Si that is 12 Å wide, and a Si vacancy's by 0.18 eV (about 5%) in one of 11 Å. The search for forms had one round unless the method says two, and it can miss a lower one, above all in a glass. After one round, a harder search put some charge over 0.1 eV lower in r²SCAN in 18 of 70 random defects, by 0.55 eV on average (19% of those formation energies) and up to 1.3. After two, a third round did so in 8 of 50 others, by 0.47 eV on average (23% of those formation energies) and up to 1.0. A state with fewer than two unpaired electrons had our DFT code's light search for lower electronic states, and its standard one lowered none of 180 such states. In 139 defects, VASP's r²SCAN levels on the same structures differed by 0.02 eV on average (0.8% of the first layer's HSE06 gap). In 73 cases drawn at random, a wider search from another seed found a passivated form over 0.1 eV lower in r²SCAN for 21, by up to 3.44 eV (74% of its binding energy). In 69 cases, VASP's r²SCAN binding energy on the same structures differed by 0.03 eV on average (0.5%).", "notes": ["At a level outside the gap of Si₀.₇₅Ge₀.₂₅, one of the two charges would in time give its carrier to those bands. It stays at the defect here, since this thin cell's gap is wider or its own atoms hold it."], "conventions": "Edges, levels and orbitals count from each functional's own valence edge of Si₀.₇₅Ge₀.₂₅, where that layer comes nearest to the bare defect. A built-in field makes that edge vary with depth, which moves any energy that changes the charge. A binding energy is what it takes to remove the passivant, and a reaction energy is negative where passivation gives energy off. A solid element has its r²SCAN structure, a dense k-mesh, and no spin unless it's Cr, Mn, Fe, Co or Ni. An energy at an edge or at mid-gap has the Fermi level there in Si₀.₇₅Ge₀.₂₅, and each defect in its lowest held charge. Atoms keep their numbers in the clean stack, added ones follow those, and z runs across the layers. Each near atom is at its periodic image nearest the defect, so a bond may cross the cell's edge. An IAO charge is an atom's charge in our DFT code's intrinsic atomic orbitals.", "band_edges_eV": {"HSE06": {"Si₀.₇₅Ge₀.₂₅": {"valence": 0.0, "conduction": 0.91}, "amorphous SiO₂": {"valence": -3.74, "conduction": 3.73}}, "HISS": {"Si₀.₇₅Ge₀.₂₅": {"valence": 0.0, "conduction": 1.17}, "amorphous SiO₂": {"valence": -4.27, "conduction": 4.28}}, "TASK": {"Si₀.₇₅Ge₀.₂₅": {"valence": 0.0, "conduction": 0.84}, "amorphous SiO₂": {"valence": -3.57, "conduction": 4.93}}, "r²SCAN": {"Si₀.₇₅Ge₀.₂₅": {"valence": 0.0, "conduction": 0.57}, "amorphous SiO₂": {"valence": -3.14, "conduction": 3.22}}, "G₀W₀ from HSE06, in the bulk crystal, on HSE06's scale, with no like correction to the defect's levels": {"known_error": "G₀W₀'s edges aren't shown to be better than the hybrids'. It has no vertex terms or vibrations, its gap of Si is 1.41 eV, or 26% over the 1.12 measured at room temperature, and a start from r²SCAN made seven crystals' gaps 6 to 15% narrower.", "Si₀.₇₅Ge₀.₂₅": {"valence": -0.55, "conduction": 0.63}}}, "reaction_energy_at_mid-gap_eV": {"exchanging atoms with α-rhombohedral B and Si": {"HSE06": 0.03, "HISS": 0.1, "r²SCAN": 0.05}}, "effect on the gap of Si₀.₇₅Ge₀.₂₅": {"bare, it has a deep level in the gap; with the passivant, it is neutral across the gap": ["HSE06", "HISS", "r²SCAN"], "bare, it has a deep level in the gap; with the passivant, it has a deep level in the gap": ["TASK"]}, "lowest_held_charges_as_the_Fermi_level_rises_through_that_gap": {"bare": {"HSE06": ["0", "−1"], "HISS": ["0", "−1"], "TASK": ["0", "−1"], "r²SCAN": ["0", "−1"]}, "passivated": {"HSE06": ["0"], "HISS": ["0"], "TASK": ["0", "−1"], "r²SCAN": ["0"]}}, "charge_transition_levels_eV": {"bare": {"+1/0": {"HSE06": -0.12, "HISS": -0.05, "TASK": -0.42, "r²SCAN": -0.34}, "0/−1": {"HSE06": 0.79, "HISS": 1.11, "TASK": 0.63, "r²SCAN": 0.56}}, "passivated": {"0/−1": {"HSE06": 0.96, "HISS": 1.2, "TASK": 0.78, "r²SCAN": 0.64}}}, "agreement_of_the_functionals": {"all_give_the_reaction_with_the_elements_one_sign": true}, "bare_at_mid-gap_in_HSE06": [{"charge": "0", "net_spin_moment_mu_B": 1, "atoms": [{"atom": "Si102", "bonds_angstrom": {"Si94": 2.317, "Si97": 2.336, "Ge91": 2.355}, "bond_angles_degrees": [108.2, 108.4, 113.1], "iao_charge": -0.09, "iao_charge_in_the_clean_stack": 0.02}], "largest_move_of_a_host_atom_angstrom": {"within 5 Å": 0.11, "beyond": 0.06}, "hirshfeld_spins": {"Si102": 0.57}, "hyperfine_couplings_MHz": [{"atom": "Si102", "isotope": "Si-29", "isotropic": -332.4, "principal_values": [-475.3, -261.7, -260.3]}, {"atom": "Si81", "isotope": "Si-29", "isotropic": -33.1, "principal_values": [-42.6, -29.4, -27.5]}, {"atom": "Si86", "isotope": "Si-29", "isotropic": -21.9, "principal_values": [-31.5, -17.6, -16.7]}, {"atom": "Si97", "isotope": "Si-29", "isotropic": -15.6, "principal_values": [-22.4, -13.3, -11.1]}], "localised_orbitals": [{"eV": -0.49, "spin": "up", "filling": 1.0, "share_on_the_near_atoms": 0.43, "largest_shares": {"Si102": 0.21, "Ge91": 0.04, "Si81": 0.04, "Si94": 0.03}}, {"eV": 1.13, "spin": "down", "filling": 0.0, "share_on_the_near_atoms": 0.51, "largest_shares": {"Si102": 0.27}}], "included_correction_for_periodic_images_eV": 0.0}], "passivated_in_HSE06": [{"charge": "0", "net_spin_moment_mu_B": 0, "atoms": [{"atom": "B209", "bonds_angstrom": {"Si94": 2.001, "Si97": 2.032, "Ge91": 2.042}, "bond_angles_degrees": [116.1, 117.5, 123.5], "iao_charge": -0.52}], "new_bonds_angstrom": {"Ge91–B209": 2.04, "Si94–B209": 2.0, "Si97–B209": 2.03}, "largest_move_of_a_host_atom_angstrom": {"within 5 Å": 0.45, "beyond": 0.24}, "localised_orbitals": [{"eV": 1.11, "spin": "both", "filling": 0.0, "share_on_the_near_atoms": 0.57, "largest_shares": {"B209": 0.3, "Si81": 0.05}}], "included_correction_for_periodic_images_eV": 0.0, "near_atoms_angstrom": {"B209": [0.0, 0.0, 0.0], "Si94": [-1.7, -0.76, -0.74], "Si97": [1.3, -1.29, 0.88], "Ge91": [0.78, 1.8, -0.57], "O197": [0.7, -1.89, 2.25], "O107": [1.66, -2.57, -0.07], "O108": [2.83, -0.73, 0.94], "Si81": [2.21, 0.54, -2.07], "Si86": [-0.57, -2.2, -2.23], "Si73": [0.84, -0.79, -3.45], "Si101": [-2.83, -2.32, 0.65], "Si90": [3.65, -0.52, -0.51], "O152": [-2.54, 0.92, 2.59], "Si89": [0.7, -3.62, -0.88], "Si85": [-3.19, 0.63, -1.96], "Si88": [-0.55, 3.27, -1.96], "Si99": [2.5, 3.01, 0.64]}}, {"charge": "−1", "net_spin_moment_mu_B": 1, "atoms": [{"atom": "B209", "bonds_angstrom": {"Si97": 1.975, "Si94": 1.979, "Ge91": 2.046}, "bond_angles_degrees": [115.0, 117.0, 121.2], "iao_charge": -0.81}], "new_bonds_angstrom": {"Ge91–B209": 2.05, "Si94–B209": 1.98, "Si97–B209": 1.97}, "largest_move_of_a_host_atom_angstrom": {"within 5 Å": 0.34, "beyond": 0.19}, "hirshfeld_spins": {"B209": 0.44, "Si97": 0.08}, "hyperfine_couplings_MHz": [{"atom": "B209", "isotope": "B-11", "isotropic": 59.6, "principal_values": [29.6, 30.1, 119.1]}, {"atom": "Si81", "isotope": "Si-29", "isotropic": -71.5, "principal_values": [-79.8, -69.7, -65.1]}, {"atom": "Si86", "isotope": "Si-29", "isotropic": -51.2, "principal_values": [-59.9, -48.3, -45.5]}, {"atom": "Si97", "isotope": "Si-29", "isotropic": 43.3, "principal_values": [36.9, 45.1, 47.9]}], "localised_orbitals": [{"eV": 0.84, "spin": "up", "filling": 1.0, "share_on_the_near_atoms": 0.75, "largest_shares": {"B209": 0.41, "Si81": 0.06}}], "included_correction_for_periodic_images_eV": 0.04}], "charges_tried_and_not_held_with_the_passivant": {"HSE06": {"−2": "an electron lay in the stack's own empty states, wholly or in part"}, "r²SCAN": {"+2": "a hole lay in the stack's own filled states, wholly or in part", "+1": "a hole lay in the stack's own filled states, wholly or in part", "−2": "an electron lay in the stack's own empty states, wholly or in part"}}, "run_times": ["r²SCAN relaxation in our DFT code, 10 runs (207 to 208 atoms): 37 to 158 s each on 16 vCPUs (AMD EPYC).", "search of the defect's forms with the learned potential PET-MAD, 2 runs (207 atoms): 171 to 177 s each on 16 vCPUs (AMD EPYC, Intel Xeon).", "r²SCAN single point with a search for lower states in our DFT code, 4 runs (207 to 208 atoms): 97 to 159 s each on 16 vCPUs (AMD EPYC).", "r²SCAN rough single points on the proposed forms in our DFT code, 4 runs (207 atoms): 13 to 88 s each on 16 vCPUs (AMD EPYC, Intel Xeon, Intel Xeon 6975P-C).", "HSE06 relaxation in our DFT code, 4 runs (207 to 208 atoms): 185 to 458 s each on 16 vCPUs (AMD EPYC).", "HSE06 single point with a search for lower states in our DFT code, 3 runs (207 to 208 atoms): 30 to 34 s each on one H100.", "HSE06 single point with a search for lower states in our DFT code, 3 runs (207 atoms): 29 to 36 s each on one H200.", "HISS single point with a search for lower states in our DFT code, 4 runs (207 to 208 atoms): 46 to 76 s each on one H200.", "TASK single point with a search for lower states in our DFT code, 4 runs (207 to 208 atoms): 89 to 155 s each on 16 vCPUs (AMD EPYC).", "r²SCAN relaxation in our DFT code, 13 runs (207 atoms): 11 to 19 s each on one H100.", "r²SCAN single point with a search for lower states in our DFT code, 2 runs (207 atoms): 10 to 13 s each on one H100.", "HSE06 relaxation in our DFT code, 3 runs (207 atoms): 18 to 25 s each on one H100.", "HISS single point with a search for lower states in our DFT code, 2 runs (207 atoms): 45 to 54 s each on one H100.", "TASK single point with a search for lower states in our DFT code, 2 runs (207 atoms): 13 to 15 s each on one H100."]}